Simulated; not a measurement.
{"step": "AlHI* → AlI* + H*", "face": "NiAl(110)", "about": "Part of a network of reactions for the thermal atomic layer deposition of NiAl on itself. The slab was cut from the crystal at rev-vdW-DF2's lattice (a = 2.881 Å), and is 6.2 Å thick, with its lowest 50% of atoms held and Al and Ni outermost. In rev-vdW-DF2 it had the lowest surface energy of 8 endings of 5 low-index faces that aren't polar, each in its smallest cell, at chemical potentials midway between those of the film's equilibria with its two neighbouring solids. In rev-vdW-DF2's tests of this slab with Cl, CO and an adatom, a finer k-mesh than the energies' moved an energy of adsorption by up to 0.02 eV (1.2%), a wider cell (where the site was the same) by 0.01 eV (1.1%), and more held layers by 0.04 eV (2.9%), where the percentages are of those energies' mean size.", "method": "Plane-wave PAW DFT in our DFT code. rev-vdW-DF2 made the structures and vibrations, from starts that learned potentials proposed, and r²SCAN+rVV10, optB88-vdW and RPBE are single points on those structures. optB88-vdW is close kin to rev-vdW-DF2, so their agreement shows little, and RPBE has no dispersion, so it binds large fragments too weakly. A star marks what is adsorbed. Each fragment is alone in its cell on a clean face, where a film that grows is crowded and rough. Energies are electronic, with no zero-point energy unless they say so. The slab is Al32Ni32, with its lowest 32 atoms held, in a cell of 0.94 nm² by 22.5 Å, with a dipole correction. Its k-mesh is 2×2 shifted for structures and 3×3 for energies, which are extrapolated from a Gaussian smearing of 0.2 eV. Each energy had a search for lower electronic states. rev-vdW-DF2's also tested for a magnet, and the other methods have spin only where it found one. Wavenumbers are with the slab held still, so by the reduced mass the stretch of a bond to one of its atoms is too low, by up to about half where that atom is much the lighter. Reactants and products are each at their lowest found, and apart, from runs that aren't among those timed here. Atoms count as bonded within 1.22 times the sum of their covalent radii plus 0.1 Å, and hollows of different stacking aren't told apart.", "search": "The learned potential PET-MAD began 18 scans and 40 guesses with the bonds half made, and refined the lowest, which it also tried at 24 other places. Another learned potential climbed from 32 copies of the lowest tops. DFT tried 1 of the lowest paths, and a lower one may exist. Moves between sites and conformers are taken to be faster than the step. One calculator jumped between all these structures, which is the likely cause of any warning on its trajectory's energy.", "known_errors": ["Against 15 barriers of small molecules on Ru, Rh, Ir and NiAl, derived from measurements (three are those of functionals that match molecular beams, one of them RPBE), the mean absolute error was 0.41 eV (46% of the mean size) in rev-vdW-DF2, 0.50 (55%) in r²SCAN+rVV10, 0.35 (39%) in optB88-vdW and 0.16 (18%) in RPBE. On average rev-vdW-DF2 put the 7 from the gas 0.56 eV (77%) too low, the 5 splittings on the surface 0.29 eV (31%) too low and the 3 recombinations 0.28 eV (22%) too high. In rev-vdW-DF2, 29 differences between them of over 0.2 eV (0.87 on average) were 58% off, and 86% had the right sign. So rev-vdW-DF2 missed our pass mark (0.2 eV and 25%, with differences under 50% off and 85% right in sign). RPBE met it. Trends between faces are barely tested. No measured case had a halogen, a precursor or a large ligand, or was on Mo or a silicide.", "In all 26 whole reactions that were checked against tabulated enthalpies (of metal halides, carbonyls and RuO₄), all four methods put the way from the gaseous precursor to the film too far uphill, by a mean 1.6 to 1.9 eV a molecule (47% to 57% of the mean size). Their spread doesn't show this error, and how it's shared among the steps is unknown.", "A random 162 steps were searched again on PET-MAD alone, about three times as hard and from another seed. In rev-vdW-DF2 its top was over 0.1 eV lower (about 14% of a typical barrier) in 24, and that much higher in 11. Only 10 of the lower ones were converged saddles that lead to the products, and those were at most 0.5 eV lower.", "As a test of the program alone, VASP made r²SCAN+rVV10 single points on the same structures for 1099 steps of smaller fragments without spin. Its barriers differed from our DFT code's by a mean 0.004 eV (0.6% of their mean size), and by at most 0.03."], "outcome": "The top is a saddle that was converged on DFT's forces, with a negative curvature along its mode. DFT relaxations from its two sides gave the structures before and after it. Those could stop at 0.05 eV/Å, so either may be a shelf and no true minimum.", "top_above_the_reactants_eV": {"rev-vdW-DF2": 0.06, "r²SCAN+rVV10": 0.06, "optB88-vdW": 0.08, "RPBE": 0.08, "range": "0.02 eV, of values near zero (0.02 eV without RPBE)"}, "reaction_energy_eV": {"rev-vdW-DF2": -0.17, "r²SCAN+rVV10": -0.21, "optB88-vdW": -0.14, "RPBE": -0.15, "range": "0.07 eV, 42% of their mean size (0.07 eV without RPBE)", "signs": "agree"}, "rates": {"about": "By transition-state theory, at kT/h over the highest in free energy of the top and the two sides, with no tunnelling, diffusion or count of equivalent paths. Where two fragments meet, a constant is per site, and is to be multiplied by both coverages. The adsorbate's atoms vibrate harmonically on a rigid slab, with imaginary modes and those under 50 cm⁻¹ raised to that, which understates the entropy of what is loosely bound.", "°C": [200, 300, 400], "forward": {"rev-vdW-DF2_zero_point_change_to_the_top_eV": -0.05, "rev-vdW-DF2_prefactor_over_the_top_at_300_°C_per_s": "9.4e+12", "log10_rate_constant_per_s": {"rev-vdW-DF2": [12.7, 12.8, 12.9], "r²SCAN+rVV10": [12.7, 12.8, 12.9], "optB88-vdW": [12.5, 12.7, 12.8], "RPBE": [12.6, 12.7, 12.8], "range": [0.2, 0.1, 0.1], "range_without_RPBE": [0.2, 0.1, 0.1]}}, "backward": {"rev-vdW-DF2_zero_point_change_to_the_top_eV": -0.03, "rev-vdW-DF2_prefactor_over_the_top_at_300_°C_per_s": "1.1e+13", "log10_rate_constant_per_s": {"rev-vdW-DF2": [10.8, 11.3, 11.6], "r²SCAN+rVV10": [10.5, 11.0, 11.3], "optB88-vdW": [11.0, 11.4, 11.7], "RPBE": [10.9, 11.3, 11.6], "range": [0.5, 0.4, 0.4], "range_without_RPBE": [0.5, 0.4, 0.4]}}}, "in_rev-vdW-DF2": {"apart": {"AlHI*": "Al to 2 Al and 2 Ni; H to 1 Ni", "AlI*": "Al to 2 Al and 2 Ni", "H*": "H to 1 Al and 2 Ni"}, "along_the_path": {"before": {"eV_against_the_top_on_the_structures_mesh": -0.07, "parting_Al1–H2_Å": 1.88, "bonded": "Al to 2 Al and 2 Ni; H to 1 Ni"}, "top": {"eV_against_the_top_on_the_structures_mesh": 0.0, "parting_Al1–H2_Å": 2.42, "bonded": "Al to 2 Al and 2 Ni; H to 1 Ni"}, "after": {"eV_against_the_top_on_the_structures_mesh": -0.15, "parting_Al1–H2_Å": 3.12, "bonded": "Al to 2 Al and 2 Ni; H to 1 Al and 2 Ni"}}, "at_the_top": {"bonds_to_the_slab_Å": {"Al1–Ni(s)": [2.33, 2.37], "Al1–Al(s)": [2.77, 2.81], "H2–Ni(s)": [1.54]}, "own_bonds_Å": {"Al1–I3": 2.48}, "bader_charge_e": 0.36, "bader_charges_e": {"Al1": 1.39, "H2": -0.34, "I3": -0.69}, "work_function_eV": {"clean": 4.89, "with_it": 4.97}, "d_band_centre_of_the_bonded_atoms_when_clean_eV": -1.53, "largest_move_of_a_slab_atom_Å": 0.17, "wavenumbers_cm-1": "325i 17 23 100 143 170 349 439 1652", "structure_Å": "Al1 0.00 0.00 1.77; H2 0.90 2.18 1.23; I3 0.00 0.10 4.25; Al(s) -1.73 1.26 -0.06; Al(s) 1.76 -1.18 -0.03; Ni(s) 0.88 1.28 -0.02; Ni(s) -0.81 -1.12 -0.11"}}, "run_times": ["a search for a fragment's poses with the learned potential PET-MAD (67 atoms): 148 s on 16 vCPUs (AMD EPYC).", "a search for a step's saddles with the learned potential PET-MAD (67 atoms): 315 s on 16 vCPUs (AMD EPYC).", "rev-vdW-DF2 search for a saddle and its ends in our DFT code, with the learned potential PET-MAD choosing the steps (67 atoms): 294 s on 16 vCPUs (AMD EPYC).", "rev-vdW-DF2 relaxation of a slab in our DFT code (64 atoms): 23 s on 16 vCPUs (AMD EPYC).", "rev-vdW-DF2 single point on a slab in our DFT code, with a search for lower electronic states, 3 runs (64 to 67 atoms): 11 to 202 s each on 16 vCPUs (AMD EPYC).", "r²SCAN+rVV10 single point on a slab in our DFT code, with a search for lower electronic states, 2 runs (64 to 67 atoms): 71 to 139 s each on 16 vCPUs (AMD EPYC).", "optB88-vdW single point on a slab in our DFT code, with a search for lower electronic states, 2 runs (64 to 67 atoms): 18 to 40 s each on 16 vCPUs (AMD EPYC).", "RPBE single point on a slab in our DFT code, with a search for lower electronic states, 2 runs (64 to 67 atoms): 17 to 33 s each on 16 vCPUs (AMD EPYC).", "searches for saddles and their ends with a learned potential, and not DFT (67 atoms): 18 s on one shared H100.", "rev-vdW-DF2 force constants of an adsorbate by finite differences in our DFT code (67 atoms): 186 s on 16 vCPUs (AMD EPYC)."]}